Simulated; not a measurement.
{"formula": "La2RuCu3Ge4", "space_group": "P-4m2", "property": "electric field gradients and quadrupole couplings", "method": {"name": "r²SCAN", "program": "dft", "known_error": "In our tests on 74 crystals, none a known magnet or with a U, 83 quadrupole couplings lay typically 10% from the measured ones, but small ones can be far off, and in four salts with nearly degenerate d orbitals Fe's Mössbauer splittings were mostly 1.6 to 3 times too large."}, "notes": ["The gradients are those of the magnetic state, whose order, uneven filling of the orbitals or slight distortion can give a site a gradient or an asymmetry that the structure's symmetry forbids. An NQR line leaves out the hyperfine field of that order, which would split it."], "caution": "Some of these results are doubtful; see the notes after them.", "structure": {"cell": {"a": 4.243, "c": 10.107}, "sites": [["La", "2g", 0, 0.5, 0.2526], ["Ru", "1a", 0, 0, 0], ["Cu", "1b", 0.5, 0.5, 0], ["Cu", "2g", 0, 0.5, 0.6265], ["Ge", "1c", 0.5, 0.5, 0.5], ["Ge", "1d", 0, 0, 0.5], ["Ge", "2g", 0, 0.5, 0.8717]], "relaxed_in": "r²SCAN", "starting_structure": "a calculated one from the Alexandria database"}, "values": {"sites": null}, "ground_state": {"method": "r²SCAN", "program": "dft", "energy_above_hull_meV_per_atom": 88, "magnetic_order": "antiferromagnetic"}, "notes_on_the_results": {"notes": ["The gradients are for atoms at rest. Vzz is the tensor's principal value of largest size, in 10²¹ V/m², and η its asymmetry. C_Q is the size of eQVzz/h, for ⁶³Cu, which has spin 3/2 and Q = −220 mb (Stone, IAEA, INDC(NDS)-0833, 2021). A site's number counts its element's sites in the structure's order. None is given as a value, since a gradient at Cu didn't settle.", "At Cu1, Vzz = +1.15 along c and η = 0, so ⁶³Cu has C_Q = 6.09 MHz and its NQR line at 3.05 MHz. A coarser mesh of k-points changes it by 11%.", "The gradient at Cu2 didn't settle, since its Vzz of about +0.34 changes by 0.11 on a coarser mesh of k-points.", "By Löwdin's projections, Cu1's d orbitals hold 9.68 electrons, and dxy + dx²−y² − (dxz + dyz)/2 − dz² is 0.00, with z along the axis of Vzz. These counts move charge from anions to cations, so they compare only between sites with like neighbours, and to about 0.03 electron. A positive imbalance makes Vzz more positive, but uneven p orbitals, which aren't counted, often outweigh it.", "Vzz at other sites: La −2.52, Ru −5.96, Ge1 −12.7, Ge2 −12.8, Ge3 −4.52.", "At another element's site that isn't called unsure, a coarser mesh of k-points may change the gradient by up to a quarter, or by 0.04 × 10²¹ V/m² where it is small.", "The remaining notes are on the crystal's structure and ground state.", "Only some starts reach its moments, and DFT often gives such a metal moments that the real one lacks, so this one's may not be real.", "The ground state leaves out spin–orbit coupling, which is strong on Ru, and can change or remove the moments, and with them the order and any gap."]}, "run_times": {"this_property": ["r²SCAN single point with electric field gradients, 2 runs (20 atoms, spin-polarised): 2.0 min (512 k-points) and 2.5 min (243 k-points) on 16 vCPUs.", "r²SCAN single point (20 atoms, 243 k-points, spin-polarised): 3.9 min on 16 vCPUs (Intel Xeon).", "Together these used 2.2 vCPU-hours."]}}